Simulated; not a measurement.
{"material": "amorphous Si₂₀Ge₁₇As₅Te₅₈", "family": "chalcogenide glasses", "design": {"Ge": 17, "As": 5, "Sb": 0, "Si": 20, "Ga": 0, "chalcogens": {"Te": 100}}, "nominal_atomic_percent": {"Si": 20, "Ge": 17, "As": 5, "Te": 58.0}, "method": "A learned potential (a NEP fitted to r²SCAN-D3) cooled 16 melts of about 400 atoms from 1400 K at 0.5 K/ps in LAMMPS. The melts were cooled under 0.1 GPa, which was then released. The densities and neighbours are the potential's, at 300 K, over the 16 that stayed amorphous. The mean coordination counts an atom's neighbours, which lie within 1.18 times the sum of the covalent radii. The neighbours are counted in the same way. The rest are means over small cells, which the potential quenched faster. r²SCAN-D3 in the DFT code relaxed the atoms without spin, in a cell whose volume the potential had set, and HSE06 was run on the result. A gap lies between a cell's highest filled and lowest empty levels at Γ. The gap without tail states leaves about four orbitals per hundred atoms out of each band. The formation energy is from the elements' crystals, with no correction. The quench is many orders of magnitude faster than any real melt's, and the glass has no hydrogen or pores, so a deposited film may be denser or lighter. This composition may crystallise or unmix when it is really melted. In tests r²SCAN-D3 lowered the potential's resting cells by 20 to 75 meV/atom, so the potential's structures are approximate.", "check_against_measurements": {"summary": "This method's density was compared with 44 bulk chalcogenide glasses. It was 5% low on average and 12% low at worst, and a change between any two was off by 4.4% (root mean square). Between like glasses of one series it did no better than keeping the volume of an atom constant. The error follows the composition, for a reason that is unchecked. Ge–As–Se glasses with at most 25% Ge and at least 60% Se were 6 to 10% too light and GeS₂ 12%, while selenides with 33 to 40% Ge were within 2%, glasses with Ga within about 3%, and tellurides 0 to 5% too light. The number density is the same quantity over the known mean mass, so it has the same errors. No deposited film was compared, and nor was any gap, formation energy or coordination number.", "properties": {"density": {"bar": "met", "least_change_taken_as_resolved": "13%"}, "number density": {"bar": "met", "least_change_taken_as_resolved": "13%"}}}, "density_g_per_cm3": {"mean": 4.647, "standard_error": 0.007}, "atoms_per_nm3": {"mean": 29.238, "standard_error": 0.045}, "mean_coordination": {"mean": 2.812, "standard_error": 0.004}, "formation_energy_ev_per_atom": {"mean": 0.039, "standard_error": 0.004}, "r2scan_gap_ev": {"mean": 0.594, "standard_error": 0.069}, "r2scan_gap_without_tail_states_ev": {"mean": 1.176, "standard_error": 0.021}, "hse06_gap_ev": {"mean": 0.873, "standard_error": 0.089}, "hse06_gap_without_tail_states_ev": {"mean": 1.542, "standard_error": 0.024}, "each_glass_density_g_per_cm3": [4.668, 4.643, 4.605, 4.661, 4.642, 4.713, 4.62, 4.627, 4.611, 4.663, 4.643, 4.644, 4.64, 4.661, 4.693, 4.621], "neighbours": {"As": {"As": {"number": 0.237, "distance_angstrom": 2.496}, "Ge": {"number": 0.544, "distance_angstrom": 2.512}, "Si": {"number": 1.391, "distance_angstrom": 2.405}, "Te": {"number": 0.838, "distance_angstrom": 2.65}}, "Ge": {"As": {"number": 0.16, "distance_angstrom": 2.512}, "Ge": {"number": 0.443, "distance_angstrom": 2.548}, "Si": {"number": 0.19, "distance_angstrom": 2.439}, "Te": {"number": 2.908, "distance_angstrom": 2.7}}, "Si": {"As": {"number": 0.348, "distance_angstrom": 2.405}, "Ge": {"number": 0.162, "distance_angstrom": 2.439}, "Si": {"number": 0.473, "distance_angstrom": 2.353}, "Te": {"number": 3.018, "distance_angstrom": 2.539}}, "Te": {"As": {"number": 0.072, "distance_angstrom": 2.65}, "Ge": {"number": 0.852, "distance_angstrom": 2.7}, "Si": {"number": 1.041, "distance_angstrom": 2.539}, "Te": {"number": 0.159, "distance_angstrom": 2.892}}}, "small_cells": {"asked": 6, "relaxed": 6, "with_hse06": 6, "whose_relaxation_ended_early": 0, "with_crystalline_order": 0}, "run_times": ["a learned potential's quench at 0.5 K/ps in LAMMPS, 4 melts to a run, 4 runs (400 atoms): 6,121 to 6,643 s each on 4 vCPUs (AMD EPYC).", "a learned potential's quench of 6 small cells in LAMMPS (81 atoms): 235 s on 4 vCPUs (AMD EPYC).", "r²SCAN-D3 relaxation, 6 runs (79 to 81 atoms): 165 to 563 s each on 16 vCPUs (AMD EPYC, Intel Xeon).", "r²SCAN-D3 single point, 6 runs (79 to 81 atoms): 15 to 38 s each on 16 vCPUs (AMD EPYC, Intel Xeon).", "HSE06 single point, 6 runs (79 to 81 atoms): 27 to 94 s each on 16 vCPUs (AMD EPYC, Intel Xeon)."]}